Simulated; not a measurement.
{"formula": "SrTe", "space_group": "Fm-3m", "property": "the elastic constants, and the bulk, shear and Young's moduli", "method": {"name": "small strains, starting from the crystal as relaxed in optB86b-vdW", "program": "VASP 6.6.1", "run_in": "optB86b-vdW", "as_run": ["VASP strained the relaxed crystal, in optB86b-vdW."], "in_general": "The cell is strained slightly along each independent direction, its atoms are relaxed, and the elastic constants are read from the stresses, in the ground state's own method and magnetic order. The moduli are Hill's means for a dense polycrystal at 0 K. They say how a perfect crystal gives at first, and nothing of when it yields or breaks. Our DFT code, VASP or ABINIT gives the forces and stresses, and our own scripts fit the constants to them. Outside our DFT code they also relax the atoms, and they correct VASP's stress for its cutoff."}, "notes": ["VASP strained the relaxed crystal, in optB86b-vdW."], "structure": {"cell": {"a": 6.65}, "sites": [["Sr", "4a", 0, 0, 0], ["Te", "4b", 0.5, 0.5, 0.5]], "relaxed_in": "optB86b-vdW", "starting_structure": "a calculated one from the Materials Project"}, "values": {"bulk_modulus_in_GPa": 35, "shear_modulus_in_GPa": 22, "Young's_modulus_in_GPa": 55}, "notes_on_the_results": {"notes": ["Elastic constants in GPa (atoms relaxed under strains of about 1%): C₁₁ = 87.2, C₁₂ = 9.5, C₄₄ = 15.0.", "A polycrystal, by Hill's mean: bulk modulus 35.4 GPa, shear modulus 22.2 GPa, Young's modulus 55.0 GPa, Poisson's ratio 0.24."]}, "run_times": {"this_calculation": ["The learned potential PET-OMat, finite-difference Hessian to precondition DFT's relaxation, 2 runs (2 atoms): 1 s each on 4 vCPUs (AMD EPYC).", "VASP, optB86b-vdW relaxation in a fixed cell for the elastic constants, 2 runs (2 atoms, 6×6×6 k-mesh, 1 step): 16 to 25 s each on 16 vCPUs.", "Together these used 11 vCPU-minutes."]}}